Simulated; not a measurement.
{"formula": "Ca2Au3Zn", "space_group": "Cm", "property": "plasma frequency and Fermi velocity", "method": {"name": "r²SCAN", "program": "The DFT code and BoltzTraP2 26.3.1", "known_error": "In our tests on 28 metals, its plasma frequencies missed the measured ones by 13% in the median and were mostly too high, most of all in the magnets Fe and FeSn, at 1.7 and 2.6 times the measured."}, "notes": ["BoltzTraP2 interpolated the bands from 1166 irreducible k-points. The sums over the Fermi surface are at 300 K, without spin–orbit coupling. The plasma frequency is Drude's, unscreened. All electrons are taken to have one mean free path λ, which isn't calculated. Correlations that make electrons heavier are left out."], "values": {"plasma_frequency_eV": 5.15, "rms_fermi_velocity_1e5_m_per_s": 7.39, "resistivity_times_mean_free_path_1e-16_ohm_m2": 14.2, "lowest_plasma_frequency_eV": 4.67, "highest_plasma_frequency_eV": 5.83, "resistivity_times_mean_free_path_along_best_axis_1e-16_ohm_m2": 11.5, "resistivity_times_mean_free_path_along_worst_axis_1e-16_ohm_m2": 16.5}, "structure": {"cell": {"a": 10.756, "b": 4.544, "c": 7.164, "beta": 131.94}, "sites": [["Ca", "2a", 0, 0, 0], ["Ca", "2a", 0.093, 0, 0.587], ["Au", "2a", 0.3681, 0, 0.16], ["Au", "2a", 0.4095, 0, 0.6237], ["Au", "2a", 0.7063, 0, 0.4038], ["Zn", "2a", 0.7169, 0, 0.0356]], "relaxed_in": "r²SCAN", "starting_structure": "a calculated one from the Open Quantum Materials Database"}, "ground_state": {"method": "r²SCAN", "program": "dft", "energy_above_hull_meV_per_atom": 0, "magnetic_order": "none"}, "notes_on_the_results": {"notes": ["The plasma frequency is 5.83 eV along b, 4.89 at 17° from the normal to the ab plane and 4.67 at 17° from a, with a root mean square of 5.15. On their own k-mesh, these sums have 0.40 states per eV and atom at the Fermi level.", "The resistivity times λ is 11.5 × 10⁻¹⁶ Ω m² along b, 15.7 at 12° from the normal to the ab plane and 16.5 at 12° from a, with a harmonic mean of 14.2."]}, "run_times": {"this_property": ["r²SCAN single point with band energies (6 atoms, 360 k-points, bands at 163 k-points): 39 s on 4 vCPUs (AMD EPYC).", "r²SCAN single point with band energies, 4 runs (6 atoms, 360 k-points): from 17 s (bands at 320 k-points) to 37 s (bands at 1,166 k-points) on 16 vCPUs (AMD EPYC), summing to 97 s.", "BoltzTraP2, band interpolation and Boltzmann transport, 3 runs (6 atoms, 4 bands): from 6 s (163 irreducible k-points) to 9 s (1,166 irreducible k-points) on 4 vCPUs (AMD EPYC), summing to 22 s.", "Together these used 30 vCPU-minutes."]}}